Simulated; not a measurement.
{"formula": "C11H21AlO6", "space_group": "P-1", "property": "orbital make-up of the electronic states", "method": {"name": "r²SCAN+rVV10, with Löwdin's projections of the states", "program": "our DFT code", "known_error": "In our tests on 61 crystals, our DFT code and VASP agreed within 0.05 eV on a centre and 1 point on a share nine times in ten, but another choice of orbitals often changes a share by 10 to 60% of itself, and typically moves a centre by 0.1 eV, or by 0.3 for an early metal's d and 0.7 for a metal's p."}, "notes": ["Our DFT code projects the states on free atoms' orbitals, made orthogonal by Löwdin's method, and our own script averages over energy, so counts and shares are approximate.", "A shell's centre is the mean energy of the middle 80% of its filled states, over all its element's atoms, and its marks are the means around their 10% and 90% points. Its count includes its share of the bonds, so a formally empty shell has one too.", "Energies are from the valence-band top, and states are counted down to −12 eV. A shell may have gaps between its marks, so its centre is a mean and needn't be a level. Weight in a distant band can pull a mark far out, and the centre too.", "The shares of the highest filled and the lowest empty state are means over any states that are degenerate with them. Those within 0.3 eV can differ, since a flatter band nearby can outweigh that state.", "The rest of the states lies in shells that aren't named, such as most elements' outer s, or in no orbital, as between the atoms.", "The remaining notes are on the crystal's structure and ground state.", "In a crystal of molecules, the gap in r²SCAN+rVV10 was typically 35 to 45% narrower than by G₀W₀ in our tests."], "caution": "Some of these results are doubtful; see the notes after them.", "structure": {"cell": {"a": 8.023, "b": 8.784, "c": 12.209, "alpha": 70.6, "beta": 71.81, "gamma": 62.86}, "sites": [["Al", "2i", 0.0673, 0.1374, 0.4148], ["H", "2i", 0.038, 0.7916, 0.2706], ["H", "2i", 0.0761, 0.5816, 0.501], ["H", "2i", 0.0941, 0.5229, 0.651], ["H", "2i", 0.0856, 0.5879, 0.9346], ["H", "2i", 0.1641, 0.2273, 0.6218], ["H", "2i", 0.1478, 0.5464, 0.134], ["H", "2i", 0.1907, 0.1056, 0.7681], ["H", "2i", 0.2208, 0.7261, 0.0755], ["H", "2i", 0.2534, 0.6055, 0.5407], ["H", "2i", 0.3049, 0.909, 0.6324], ["H", "2i", 0.2897, 0.522, 0.3139], ["H", "2i", 0.3504, 0.5325, 0.0191], ["H", "2i", 0.4025, 0.1046, 0.2797], ["H", "2i", 0.3963, 0.1059, 0.425], ["H", "2i", 0.4101, 0.3474, 0.695], ["H", "2i", 0.3621, 0.773, 0.264], ["H", "2i", 0.4208, 0.9147, 0.3944], ["H", "2i", 0.4357, 0.0699, 0.8507], ["H", "2i", 0.4643, 0.3363, 0.2566], ["H", "2i", 0.4826, 0.1543, 0.9462], ["H", "2i", 0.4955, 0.6039, 0.6304], ["C", "2i", 0.0846, 0.6936, 0.9631], ["C", "2i", 0.088, 0.8481, 0.767], ["C", "2i", 0.1036, 0.6203, 0.568], ["C", "2i", 0.1142, 0.14, 0.698], ["C", "2i", 0.1209, 0.1902, -0.0058], ["C", "2i", 0.1507, 0.9749, 0.6632], ["C", "2i", 0.2091, 0.6208, 0.0541], ["C", "2i", 0.3481, 0.0583, 0.373], ["C", "2i", 0.4127, 0.1895, 0.8727], ["C", "2i", 0.4431, 0.4459, 0.2896], ["C", "2i", 0.4867, 0.3048, 0.7674], ["O", "2i", 0.0249, 0.2053, 0.24], ["O", "2i", 0.0493, 0.0085, 0.5772], ["O", "2i", 0.1611, 0.8012, 0.8612], ["O", "2i", 0.194, 0.0339, 0.0325], ["O", "2i", 0.2095, 0.2853, 0.91], ["O", "2i", 0.4668, 0.4517, 0.8017]], "relaxed_in": "r²SCAN+rVV10", "starting_structure": "a measured one from the Crystallography Open Database"}, "values": {"filled_shells": {"Al 3p": {"electrons_per_atom": 1.0, "centre_eV": -4.39, "lower_mark_eV": -11.2, "upper_mark_eV": -0.3}, "H 1s": {"electrons_per_atom": 0.7, "centre_eV": -5.36, "lower_mark_eV": -11.0, "upper_mark_eV": -2.5}, "C 2p": {"electrons_per_atom": 2.8, "centre_eV": -4.96, "lower_mark_eV": -8.7, "upper_mark_eV": -1.8}, "O 2p": {"electrons_per_atom": 4.4, "centre_eV": -4.5, "lower_mark_eV": -8.5, "upper_mark_eV": -1.4}}, "shares_within_0.3_eV_of_the_valence_band_top_percent": {"C 2p": 66, "O 2p": 13, "Al 3p": 8, "H 1s": 6, "the rest": 7}, "shares_within_0.3_eV_of_the_conduction_band_bottom_percent": {"C 2p": 56, "O 2p": 32, "H 1s": 6, "the rest": 6}, "shares_of_the_highest_filled_state_percent": {"C 2p": 65, "O 2p": 15, "Al 3p": 7, "H 1s": 6, "the rest": 7}, "shares_of_the_lowest_empty_state_percent": {"C 2p": 55, "O 2p": 31, "H 1s": 7, "Al 3p": 1, "the rest": 7}}, "ground_state": {"method": "r²SCAN+rVV10", "program": "our DFT code", "energy_above_hull_meV_per_atom": 240, "magnetic_order": "none"}, "notes_on_the_results": {"notes": ["What a shell has below the lowest energy that is counted, as in the 2s bands of N, O and F, is left out, so its count can be short. That limit may run through a band here, so the marks and centres of Al 3p and H 1s may depend on it.", "The remaining notes are on the crystal's structure and ground state.", "Its volume ends 6% smaller than in the measured structure from which it began. The calculation leaves out thermal and zero-point expansion."]}, "run_times": {"this_property": ["Our DFT code, r²SCAN+rVV10 single point with density of states (78 atoms, 48 k-points, 320-point k-mesh for the density of states): 3.6 min on 16 vCPUs (AMD EPYC)."]}}